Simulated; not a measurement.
{"formula": "Sc4Co3Ga16", "space_group": "P4/mmm", "property": "plasma frequency and Fermi velocity", "method": {"name": "r²SCAN", "program": "The DFT code and BoltzTraP2 26.3.1", "known_error": "In our tests on 28 metals, its plasma frequencies missed the measured ones by 13% in the median and were mostly too high, most of all in the magnets Fe and FeSn, at 1.7 and 2.6 times the measured."}, "notes": ["BoltzTraP2 interpolated the bands from 72 irreducible k-points. The sums over the Fermi surface are at 300 K, without spin–orbit coupling. The plasma frequency is Drude's, unscreened. All electrons are taken to have one mean free path λ, which isn't calculated. Correlations that make electrons heavier are left out.", "The remaining notes are on the crystal's structure and ground state.", "r²SCAN puts the magnetic metals Cr, Fe and Co too low in energy beside many of their compounds, so one that has been made can seem unstable, most of all where that element is among its competing phases."], "values": {"plasma_frequency_eV": 2.68, "rms_fermi_velocity_1e5_m_per_s": 5.13, "resistivity_times_mean_free_path_1e-16_ohm_m2": 37.7, "lowest_plasma_frequency_eV": 1.51, "highest_plasma_frequency_eV": 3.11, "resistivity_times_mean_free_path_along_best_axis_1e-16_ohm_m2": 29.2, "resistivity_times_mean_free_path_along_worst_axis_1e-16_ohm_m2": 90.3}, "structure": {"cell": {"a": 5.845, "c": 10.71}, "sites": [["Sc", "4i", 0, 0.5, 0.1947], ["Co", "1a", 0, 0, 0], ["Co", "2e", 0, 0.5, 0.5], ["Ga", "2g", 0, 0, 0.2173], ["Ga", "2h", 0.5, 0.5, 0.1948], ["Ga", "4j", 0.2796, 0.2796, 0], ["Ga", "8r", 0.2505, 0.2505, 0.3807]], "relaxed_in": "r²SCAN", "starting_structure": "a calculated one from the Alexandria database"}, "ground_state": {"method": "r²SCAN", "program": "dft", "energy_above_hull_meV_per_atom": 3, "magnetic_order": "none"}, "notes_on_the_results": {"notes": ["The plasma frequency is 3.11 eV in the ab plane and 1.51 along c, with a root mean square of 2.68. On their own k-mesh, these sums have 0.17 states per eV and atom at the Fermi level.", "The resistivity times λ is 29.2 × 10⁻¹⁶ Ω m² in the ab plane and 90.3 along c, with a harmonic mean of 37.7."]}, "run_times": {"this_property": ["r²SCAN single point with band energies, 3 runs (23 atoms, 128 k-points): from 9 s (bands at 30 k-points) to 42 s (bands at 320 k-points) on 16 vCPUs, summing to 83 s.", "BoltzTraP2, band interpolation and Boltzmann transport, 2 runs (23 atoms, 9 bands): 3 s (30 irreducible k-points) and 3 s (72 irreducible k-points) on 4 vCPUs (Intel Xeon).", "Together these used 23 vCPU-minutes."]}}